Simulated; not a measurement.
{"formula": "Rh2SbTe", "space_group": "P-6m2", "property": "Bader charges", "method": {"name": "r²SCAN, with Bader's analysis of the density", "program": "our DFT code", "known_error": "In our tests on over 100 crystals, our DFT code's and VASP's mean charges of an element differed by 0.01 e in the median, and by about 0.3 e at most, in perchlorates, where our DFT code's match a calculation with all the electrons."}, "notes": ["A Bader charge is not an oxidation state: in a salt it's usually smaller, and in an alloy it also counts how the atoms share the space.", "Our own script averages the atoms' charges, and gives any maximum of the density on a bond between two like atoms of a non-metal or metalloid to those atoms.", "Electrons between the atoms, as in an electride, count as an atom's unless the density has a maximum there.", "The values leave out spin–orbit coupling."], "structure": {"cell": {"a": 4.003, "c": 5.637}, "sites": [["Rh", "2g", 0, 0, 0.2469], ["Sb", "1c", "1/3", "2/3", 0], ["Te", "1f", "2/3", "1/3", 0.5]], "relaxed_in": "r²SCAN", "starting_structure": "a calculated one from the Alexandria database"}, "values": {"mean_charges_e": {"Rh": -0.33, "Sb": 0.51, "Te": 0.14}, "mean_basin_volumes_Å3": {"Rh": 17.5, "Sb": 20.6, "Te": 22.7}}, "ground_state": {"method": "r²SCAN", "program": "our DFT code", "energy_above_hull_meV_per_atom": 34, "magnetic_order": "none"}, "run_times": {"this_property": ["Our DFT code, r²SCAN single point with Bader charges (4 atoms, 3,468 k-points): 21 s on 4 vCPUs (AMD EPYC)."]}}